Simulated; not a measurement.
{"material": "amorphous Nb₅₀Zr₅₀ oxide", "nominal_atomic_percent": {"Nb": 15.38, "O": 69.23, "Zr": 15.38}, "how_its_cells_were_made": "The learned potential PET-MAD-S 1.6 cooled 6 melts of about 104 atoms (starting temperature 3700 to 4300 K) at 81 to 94 K/ps, with its pressure corrected to DFT's, to 45% of their starting temperature, and then to 300 K in a few ps. VASP, in r²SCAN+rVV10 without spin, then relaxed each glass's atoms and volume at 0 K. Springs kept the hot anions from pairing. So fast a quench leaves more disorder than a real glass has, and the composition may really crystallise or unmix.", "cell": "Number 4 of 6. One cell's values scatter about the glass's.", "atoms_in_the_cell": {"Nb": 16, "O": 72, "Zr": 16}, "structure": {"method": "A learned potential's quench, last relaxed in r²SCAN+rVV10 by our DFT code.", "cubic_cell_side_angstrom": 10.981, "positions_angstrom": {"Nb": [[9.17, 1.94, 7.4], [0.22, 1.63, 1.56], [2.98, 7.79, 7.96], [0.87, 8.83, 10.56], [8.46, 8.36, 6.97], [1.59, 7.15, 2.88], [2.52, 2.11, 6.73], [6.57, 8.81, 2.17], [6.4, 1.49, 9.7], [7.04, 6.39, 10.79], [1.7, 4.92, 0.32], [9.38, 4.93, 9.32], [8.69, 5.28, 5.78], [4.98, 3.23, 1.05], [9.83, 10.03, 3.81], [0.46, 10.7, 7.2]], "O": [[0.49, 5.04, 9.69], [7.68, 5.74, 9.05], [7.05, 4.88, 4.8], [6.68, 9.45, 7.04], [10.04, 9.04, 0.22], [9.88, 4.25, 4.88], [5.28, 0.27, 8.86], [8.62, 3.65, 10.46], [4.71, 2.56, 10.18], [1.45, 3.49, 6.01], [10.81, 10.96, 2.58], [9.98, 0.91, 0.23], [8.22, 8.73, 8.85], [8.57, 8.94, 2.72], [1.81, 1.02, 0.89], [10.35, 8.54, 7.26], [0.69, 7.24, 0.98], [9.28, 6.14, 10.87], [5.01, 9.56, 1.03], [2.12, 0.55, 5.72], [5.33, 4.63, 6.91], [9.49, 6.99, 5.4], [2.73, 3.71, 8.26], [4.58, 5.91, 4.52], [4.38, 4.65, 2.1], [1.59, 6.48, 7.01], [6.5, 10.58, 2.92], [8.58, 0.47, 3.96], [6.29, 7.77, 3.64], [7.32, 6.82, 6.66], [2.82, 3.56, 0.33], [1.87, 9.23, 6.97], [9.09, 2.46, 2.39], [6.63, 1.81, 0.62], [10.55, 1.35, 6.29], [0.85, 2.35, 3.25], [4.13, 6.29, 8.14], [8.19, 3.65, 6.84], [6.37, 1.92, 4.4], [5.56, 7.0, 1.34], [0.99, 6.0, 4.44], [0.39, 10.12, 9.27], [10.86, 8.18, 3.22], [9.58, 10.93, 7.86], [10.01, 5.54, 2.52], [8.47, 9.43, 5.38], [1.57, 1.04, 8.07], [7.68, 8.13, 0.65], [3.19, 7.6, 2.14], [3.02, 6.12, 10.71], [9.91, 5.56, 7.5], [6.2, 2.9, 8.34], [3.94, 8.83, 9.2], [0.1, 9.87, 5.28], [1.8, 5.25, 2.25], [1.47, 7.68, 9.27], [2.45, 9.41, 0.38], [5.75, 4.87, 10.64], [4.32, 2.21, 6.44], [2.94, 10.38, 3.23], [0.05, 3.63, 1.11], [8.3, 1.5, 9.12], [5.83, 7.58, 9.92], [7.67, 5.88, 1.72], [4.07, 8.16, 6.39], [4.94, 10.48, 5.25], [10.31, 3.24, 8.29], [7.2, 10.59, 10.31], [6.68, 3.65, 2.21], [7.44, 1.24, 6.59], [2.12, 8.16, 4.49], [4.43, 1.73, 2.0]], "Zr": [[3.46, 10.96, 1.56], [6.86, 10.79, 5.26], [5.3, 6.5, 6.19], [8.87, 4.18, 1.41], [6.16, 9.42, 8.99], [4.03, 7.83, 0.25], [5.86, 5.62, 3.01], [4.69, 4.23, 8.84], [3.13, 9.84, 5.16], [0.48, 7.69, 5.69], [9.56, 7.44, 1.61], [6.29, 2.99, 6.14], [7.27, 1.59, 2.66], [0.39, 4.25, 3.47], [0.98, 4.66, 7.64], [9.23, 10.59, 9.92]]}}, "density": {"method": "The volume that VASP's r²SCAN+rVV10 gave after the learned potential's quench.", "known_error": "It was 4% from the measured density (root mean square) in 45 oxide glasses and dense films.", "g_per_cm3": 5.14}, "thermal_conductivity": {"method": "Calculated by the harmonic theory of Allen and Feldman, in r²SCAN+rVV10 without spin, by our plane-wave PAW DFT code. That relaxed the cell's atoms again at its volume, to 0.003 eV/Å, and found its force constants by perturbation theory, at 500 eV and Γ. They were interpolated to 4×4×4 wavevectors, with the long-ranged forces of the Born charges. A mode's diffusivity sums its couplings to the others by the heat flux, and we gave that sum's delta function a Gaussian's standard deviation of 1.1 meV, which is four spacings of the lower half of the modes. The modes have Bose–Einstein statistics, and the structure is frozen at every temperature. Anharmonicity, the long free paths of sound waves, any electrons' heat and a film's interfaces are left out.", "known_error": "It usually reads low, and it failed its check on films. For about 55 bulk oxide glasses at room temperature, it gave a median 0.8 of the measured value, and 0.65 to 1.1 for eight in ten. About a quarter of those were measured as diffusivities, which we multiplied by our own heat capacities. For 19 oxide and nitride films the median was 0.8 too, but that range was 0.5 to 1.6, and it predicted the changes between one laboratory's films no better than assuming none. In–Zn and In–Ga–Zn oxides read 0.45 to 0.75, and no oxide of Hf or Zr could be checked. Other temperatures are nearly unchecked, and the cold values can be much lower still, as Si₃N₄'s was at 100 K.", "at_300_k_w_per_m_k": 0.933, "along_x_y_and_z_at_300_k_w_per_m_k": [0.958, 0.967, 0.874], "by_temperature_w_per_m_k": {"100 K": 0.458, "150 K": 0.643, "200 K": 0.774, "250 K": 0.867, "300 K": 0.933, "400 K": 1.02, "500 K": 1.06, "600 K": 1.09}}, "dielectric_response": {"method": "Perturbation theory in r²SCAN+rVV10 by our DFT code, on a shifted 2×2×2 mesh, with the ions' part from the harmonic modes at Γ. One soft mode can dominate that part in a cell.", "known_error": "These weren't themselves checked against measurements. In 356 oxide cells both constants were a median 2% above those of a method in VASP, whose static constant erred by about 25% against measured oxides. That one was 1.6 to 1.8 times too high for five of nine films with much La or Zr, and only 0.4 to 0.6 of the four highest measured constants, those of Nb₂O₅, SrTa₂O₆, LaLuO₃ and a bismuth borate.", "electronic_dielectric_constant": 4.87, "static_dielectric_constant": 22.7, "mean_born_charges_e": {"Nb": 5.99, "O": -2.53, "Zr": 5.38}}, "run_times": ["r²SCAN+rVV10 relaxation, perturbation theory with a field and Allen–Feldman sums in our DFT code (104 atoms): 584 s on 16 vCPUs (AMD EPYC)."]}